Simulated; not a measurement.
{"formula": "MgRuF6", "space_group": "P-31c", "property": "orbital make-up of the electronic states", "method": {"name": "r²SCAN, with Löwdin's projections of the states", "program": "our DFT code", "known_error": "In our tests on 61 crystals, our DFT code and VASP agreed within 0.05 eV on a centre and 1 point on a share nine times in ten, but another choice of orbitals often changes a share by 10 to 60% of itself, and typically moves a centre by 0.1 eV, or by 0.3 for an early metal's d and 0.7 for a metal's p."}, "notes": ["Our DFT code projects the states on free atoms' orbitals, made orthogonal by Löwdin's method, and our own script averages over energy, so counts and shares are approximate.", "A shell's centre is the mean energy of the middle 80% of its filled states, over all its element's atoms, and its marks are the means around their 10% and 90% points. Its count includes its share of the bonds, so a formally empty shell has one too.", "What a shell has below the lowest energy that is counted, as in the 2s bands of N, O and F, is left out, so its count can be short.", "Energies are from the valence-band top, and states are counted down to −12 eV. A shell may have gaps between its marks, so its centre is a mean and needn't be a level. Weight in a distant band can pull a mark far out, and the centre too.", "The shares of the highest filled and the lowest empty state are means over any states that are degenerate with them. Those within 0.3 eV can differ, since a flatter band nearby can outweigh that state.", "The rest of the states lies in shells that aren't named, such as most elements' outer s, or in no orbital, as between the atoms. Most metals' empty p shells aren't projected on, so their neighbours' counts and shares take in part of that weight.", "The remaining notes are on the crystal's structure and ground state.", "r²SCAN can choose the wrong magnetic order, or give one to a crystal that really has none."], "caution": "The crystal's structure or ground state is in some doubt; see the notes after the results.", "values": {"filled_shells": {"Ru 4d": {"electrons_per_atom": 5.5, "centre_eV": -4.06, "lower_mark_eV": -7.5, "upper_mark_eV": -0.3}, "F 2p": {"electrons_per_atom": 5.6, "centre_eV": -4.89, "lower_mark_eV": -7.0, "upper_mark_eV": -3.4}}, "shares_within_0.3_eV_of_the_valence_band_top_percent": {"Ru 4d": 72, "F 2p": 26, "the rest": 2}, "shares_within_0.3_eV_of_the_conduction_band_bottom_percent": {"Ru 4d": 75, "F 2p": 23, "the rest": 2}, "shares_of_the_highest_filled_state_percent": {"Ru 4d": 71, "F 2p": 27, "the rest": 2}, "shares_of_the_lowest_empty_state_percent": {"Ru 4d": 77, "F 2p": 20, "the rest": 3}}, "structure": {"cell": {"a": 4.913, "c": 9.283}, "sites": [["Mg", "2c", "1/3", "2/3", 0.25], ["Ru", "2b", 0, 0, 0], ["F", "12i", 0.0231, 0.327, 0.1226]], "relaxed_in": "r²SCAN", "starting_structure": "a calculated one from the Alexandria database"}, "ground_state": {"method": "r²SCAN", "program": "our DFT code", "energy_above_hull_meV_per_atom": 9, "magnetic_order": "antiferromagnetic"}, "notes_on_the_results": {"notes": ["The remaining notes are on the crystal's structure and ground state.", "The crystal lies 9 meV per atom above another structure of this formula, one built by analogy in space group R-3.", "A distortion to a lower symmetry strains the crystal by up to 0.4% and shifts atoms by up to 0.02 Å, which is averaged out in the structure that is given.", "Without a U, the gap in r²SCAN of a compound with moments on an open d shell can be several times too narrow.", "The ground state leaves out spin–orbit coupling, which is strong on Ru, and can change or remove the moments, and with them the order and any gap."]}, "run_times": {"this_property": ["Our DFT code, r²SCAN single point with density of states (32 atoms, 96 k-points, 504-point k-mesh for the density of states, spin-polarised): 4.4 min on 16 vCPUs (AMD EPYC)."]}}